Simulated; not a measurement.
{"formula": "ScPaTi2O8", "space_group": "I-4", "property": "refractive index and optical absorption", "method": {"name": "r²SCAN by independent particles, moved to HSE06's gap, without excitons, local fields, phonons or spin–orbit coupling", "program": "dft", "known_error": "In our tests on 54 crystals with direct gaps over 1.2 eV, it missed the refractive index measured below the gap by 3% on average, while Abbe numbers were about a quarter too high, and absorption near the edge was often only half the measured."}, "notes": ["If p, d or f levels of Pa form a band edge, spin–orbit coupling mixes them, which can brighten a weak or forbidden transition, though not one that parity forbids. r²SCAN misplaces the f levels of Pa, so the transitions from or to them are unreliable.", "The onsets share the error of HSE06's gap. In our three tests on gaps that end in an empty f level, HSE06 without spin–orbit coupling lay 0 to 1.1 eV above the measured optical gap.", "Coordinates of k are in the reciprocal axes of the conventional cell.", "The remaining notes are on the crystal's structure and ground state.", "Few compounds of Pa have been made, so a missing competing phase is likelier than usual.", "Where empty 5f levels set the gap, that in r²SCAN can be far narrower than a hybrid functional's, and we haven't tested it against measurement.", "With spin–orbit coupling a gap in r²SCAN is usually too narrow, so it needn't be nearer the real one than the gap without."], "caution": "Some of these results are doubtful; see the notes after them.", "values": {"refractive_index_at_long_wavelengths": 2.25, "electronic_permittivity": 5.08, "refractive_index_at_589_nm": 2.32, "refractive_index_at_589_nm_by_polarisation": {"across c": 2.36, "along c": 2.25}, "birefringence_at_long_wavelengths": 0.095, "birefringence_at_589_nm": 0.104, "abbe_number": 26, "onset_of_direct_absorption_at_1_per_μm_eV": 4.67, "onset_above_band_gap_eV": 0.08, "onset_of_direct_absorption_at_10_per_μm_eV": 4.89, "direct_absorption_at_589_nm_per_μm": 0, "efficiency_of_an_ideal_solar_cell_0.5_μm_thick_by_direct_absorption_percent": 0.0}, "structure": {"cell": {"a": 5.044, "c": 10.629}, "sites": [["Sc", "2a", 0, 0, 0], ["Pa", "2c", 0, 0.5, 0.25], ["Ti", "2b", 0, 0, 0.5], ["Ti", "2d", 0, 0.5, 0.75], ["O", "8g", 0.1775, 0.2396, 0.8388], ["O", "8g", 0.1859, 0.7424, 0.413]], "relaxed_in": "r²SCAN", "starting_structure": "a calculated one from the Alexandria database"}, "ground_state": {"method": "r²SCAN", "program": "dft", "energy_above_hull_meV_per_atom": 39, "magnetic_order": "none"}, "notes_on_the_results": {"notes": ["Every transition is moved up by 1.29 eV, which makes the least direct gap 4.61 eV, as in HSE06. The band gap in HSE06 is 4.58 eV, and without phonons nothing is absorbed between the two.", "The transition across r²SCAN's least direct gap, at a point near k = (0.11, 0.54, 0), is weak: its Kane energy 2|p|²/m is 0.07 eV, as a mean over polarisations (0.10 across c and 0.01 along c). No transition at that point up to 3.0 eV higher has a mean Kane energy of 1 eV.", "The polarisations' onsets lie close together: their spread, from where one reaches 1 per μm to where all do, is 0.03 eV.", "Up to 12 eV, the mean ε₂, smoothed by 0.1 eV, has peaks of 6.5 at 6.7 eV and 7.0 at 8.7 eV.", "Spin–orbit coupling, which is left out, narrows the least direct gap by 0.20 eV, and may move the onsets by as much."]}, "run_times": {"this_property": ["HSE06 single point with band energies (12 atoms, 4×4×4 k-mesh, bands at 4 k-points): 85 s on 16 vCPUs (Intel Xeon).", "r²SCAN single point with independent-particle optics (12 atoms, 128 k-points, 107 bands, k·p interpolation between the k-points): 80 s on 4 vCPUs (Intel Xeon).", "r²SCAN single point with independent-particle optics (12 atoms, 128 k-points, 1 k-point for the optics, 46 empty bands): 24 s on 4 vCPUs (Intel Xeon).", "Together these used 30 vCPU-minutes."]}}